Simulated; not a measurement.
{"formula": "Pb2VF8", "space_group": "C2/m", "property": "relaxed structure and formation energy", "method": {"name": "r²SCAN+U (U = 1 eV on V)", "program": "dft", "known_error": "On oxides and halides with a U in our tests, it missed measured formation enthalpies by 0.03 eV per atom and volumes by 1% on average. Its competing phases and elements may have used any of our builds. Put on one zero, their energies agreed within 0.13 meV per atom in nine of ten, but about one magnetic run in fifty ended in another state."}, "notes": ["A learned potential took the relaxation's first steps, and DFT finished it. No distortion of lower symmetry was looked for, except any that an order of spins or orbitals brings, so the crystal may be unstable against one.", "The values with spin–orbit coupling rest on a further run, with no atom moved and the spins started along c. All the others leave it out. In our tests on four compounds of Pb, formation energies lay 0.12 eV per atom below measured enthalpies on average without the coupling, and 0.03 below with it.", "The hull is built from a list of measured and predicted phases of these elements, in the same method. Most of those were relaxed by a learned potential and then loosely by DFT, which in a few left the potential's cell as it was.", "The energies of the metals with a U, and of O₂, F₂ and Cl₂, each have a shift that is fitted to measured formation enthalpies.", "In our tests on fluorides of Cr and Co, the method favoured the metal's higher valence by about 0.2 eV per metal atom, which bears on the energy above the hull.", "A label such as F1 counts that element's sites, in the structure's order.", "The formation energy is relative to fcc Pb, V's fitted energy and F₂'s fitted energy.", "Our list of phases has no other structure of this formula, so none was compared.", "Its gap is called direct or indirect in the zone of the magnetic cell, which is twice as large as the crystal's primitive cell and folds its bands.", "In our tests on five chlorides and bromides, the gap in r²SCAN with a U was up to 1.5 eV too narrow. We have tested no fluoride, whose gap may be several eV too narrow.", "r²SCAN+U can choose the wrong magnetic order, or give one to a crystal that really has none.", "A U can give moments to a compound with one d electron that really has none, as it does the metal SrVO₃, and VO₂, whose ions really pair."], "caution": "Some of these results are doubtful; see the notes after them.", "structure": {"cell": {"a": 10.349, "b": 7.516, "c": 4.749, "beta": 109.66}, "sites": [["Pb", "4i", 0.3421, 0, 0.6465], ["V", "2a", 0, 0, 0], ["F", "4i", 0.1094, 0, 0.7814], ["F", "4i", 0.4168, 0, 0.1912], ["F", "8j", 0.1141, 0.176, 0.2477]], "relaxed_in": "r²SCAN+U (U = 1 eV on V)", "before_relaxation": {"source": "a calculated one from the Alexandria database", "space_group": "C2/m", "cell": {"a": 10.45, "b": 7.638, "c": 4.831, "beta": 109.58}, "sites": [["Pb", "4i", 0.3432, 0, 0.6492], ["V", "2a", 0, 0, 0], ["F", "4i", 0.1112, 0, 0.7815], ["F", "4i", 0.4156, 0, 0.193], ["F", "8j", 0.1155, 0.1757, 0.2482]]}}, "values": {"formation_energy_eV_per_atom": -2.812, "energy_above_hull_meV_per_atom": 0, "band_gap_eV": 1.6, "gap_is_direct": false, "least_direct_gap_eV": 1.61, "density_g_per_cm3": 5.89, "volume_Å3_per_atom": 15.81, "magnetic_order": "antiferromagnetic", "kind_of_order_is_decided_in_this_method": false, "net_moment_μB_per_formula_unit": 0.0, "formation_energy_with_spin_orbit_eV_per_atom": -2.741, "band_gap_with_spin_orbit_eV": 1.59, "dimensions_of_bonding": 3, "is_polar": false, "nearest_neighbours_Å": {"V–F": 1.77, "Pb–F": 2.35}, "neighbours": {"Pb": "8 F at 2.35 to 2.81 Å [distorted PbF₈ triangular dodecahedron]", "V": "6 F (2 at 1.77 and 4 at 1.90 Å) [VF₆ octahedron]", "F1": "1 V at 1.77 Å and 1 Pb at 2.69 Å (V–F–Pb 160°)", "F2": "3 Pb (1 at 2.35, 1 at 2.44 and 1 at 2.53 Å)", "F3": "1 V at 1.90 Å and 2 Pb at 2.50 and 2.81 Å"}, "shortest_distances_of_other_pairs_Å": {"Pb–Pb": 3.82, "Pb–V": 3.83}, "lowest_mixture_of_other_formulas": [{"formula": "PbVF6", "space_group": "P-1", "share_of_atoms": 0.727, "formation_energy_eV_per_atom": -2.863, "structure_is_from": "OQMD"}, {"formula": "PbF2", "space_group": "Fm-3m", "share_of_atoms": 0.273, "formation_energy_eV_per_atom": -2.571, "structure_is_from": "the Materials Project"}], "energy_above_that_mixture_meV_per_atom": -28}, "notes_on_the_results": {"notes": ["The lowest orders that were compared lie within 1 meV per magnetic atom of each other, so in this method the crystal would order only below about 10 K, if at all, unless other pairs of spins couple more strongly.", "Through its 8 F, Pb shares edges with 4 Pb and 1 V, and corners with 2 Pb and 3 V. Through its 6 F, V shares edges with 2 Pb, and corners with 6 Pb.", "The relaxed crystal is itself among the listed phases, one from Alexandria.", "The magnetic order is undecided, since the lowest states are too close to rank with confidence.", "The gap depends on the order: in r²SCAN+U and on the same k-points, another state, with a net moment of 1.0 μB per formula unit, has a gap that is 0.16 eV narrower.", "Occupations of the d shells' natural orbitals, out of 1 for each spin, with U = 1 eV on V: V, majority 0.99, 0.32, 0.25, 0.20 × 2 and minority 0.28, 0.24, 0.17, 0.16, 0.11.", "The electrons with a U may settle in several states, and this is the lowest that a search found in this cell."]}, "run_times": {"relaxation_and_ground_state": ["The learned potential PET-OMat, first guess at the structure, which DFT may not use (11 atoms): 16 s on 4 vCPUs (AMD EPYC).", "r²SCAN+U single point, 12 runs: from 6 s (11 atoms, 36 k-points, light settings) to 18 s (22 atoms, 16 k-points, spin-polarised, light settings) on 4 vCPUs (Intel Xeon), summing to 2.4 min.", "r²SCAN+U single point, 2 runs (22 atoms, 24 k-points, spin-polarised, light settings): 4 to 6 s each on 16 vCPUs (AMD EPYC).", "r²SCAN+U search for the lowest filling of the orbitals, 2 runs (spin-polarised, light settings): 20 s (22 atoms, 12 k-points) and 44 s (11 atoms, 18 k-points) on 4 vCPUs (Intel Xeon).", "r²SCAN+U relaxation, 3 runs (spin-polarised): from 18 s (11 atoms, 224 k-points, 2 steps) to 24 s (22 atoms, 112 k-points, 2 steps) on 16 vCPUs (Intel Xeon), summing to 64 s.", "r²SCAN+U single point with band energies, 3 runs (22 atoms, spin-polarised): from 9 s (24 k-points, bands at 13 k-points) to 24 s (112 k-points, bands at 76 k-points) on 16 vCPUs (AMD EPYC), summing to 45 s.", "r²SCAN+U+SOC single point with band energies (22 atoms, 24 k-points, bands at 13 k-points): 22 s on 16 vCPUs (AMD EPYC).", "Together these used 53 vCPU-minutes."]}}